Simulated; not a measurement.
{"fragment": "cyclo[CCHCH(O)CHCH]", "formula": "C5H4O", "face": "Ir(211)", "about": "Part of a network of reactions for the thermal atomic layer deposition of Ir on itself. The slab was cut from the crystal at rev-vdW-DF2's lattice (a = 3.859 Å), and is 8.5 Å thick, with its lowest 50% of atoms held. It has (111) terraces three atoms wide, between (100) steps. In rev-vdW-DF2's tests of this slab with Cl, CO and an adatom, a finer k-mesh than the energies' moved an energy of adsorption by up to 0.008 eV (0.4%), a wider cell (where the site was the same) by 0.009 eV (0.5%), and more held layers by 0.02 eV (1.2%), where the percentages are of those energies' mean size.", "method": "Plane-wave PAW DFT. rev-vdW-DF2 made the structures and vibrations, from starts that learned potentials proposed, and r²SCAN+rVV10, optB88-vdW and RPBE are single points on those structures. optB88-vdW is close kin to rev-vdW-DF2, so their agreement shows little, and RPBE has no dispersion, so it binds large fragments too weakly. A star marks what is adsorbed. Each fragment is alone in its cell on a clean face, where a film that grows is crowded and rough. Energies are electronic, with no zero-point energy unless they say so. The slab is Ir72, with its lowest 36 atoms held, in a cell of 1.09 nm² by 25 Å, with a dipole correction. Its k-mesh is 2×2 shifted for structures and 3×3 shifted for energies, which are extrapolated from a Gaussian smearing of 0.2 eV. Each energy had a search for lower electronic states. rev-vdW-DF2's also tested for a magnet, and the other methods have spin only where it found one. Free molecules and solids were relaxed in rev-vdW-DF2 too, in cells and meshes of their own, and each method has one cutoff for them and the slab. Atoms count as bonded within 1.22 times the sum of their covalent radii plus 0.1 Å, and hollows of different stacking aren't told apart. Wavenumbers are with the slab held still, so by the reduced mass the stretch of a bond to one of its atoms is too low, by up to about half where that atom is much the lighter.", "search": "The learned potential PET-MAD relaxed 112 starts, which were made by docking it at random sites. It then tried 96 changes to the lowest. Another learned potential relaxed 144 more starts. DFT relaxed 5 of the proposed structures.", "known_errors": ["Against 9 binding energies of H, O and small molecules on Ru, Rh and Ir, derived from measurements, the mean absolute error was 0.33 eV (29% of the mean size) in rev-vdW-DF2, 0.49 (43%) in r²SCAN+rVV10, 0.33 (29%) in optB88-vdW and 0.29 (25%) in RPBE. In rev-vdW-DF2, all of them were too strong. RPBE's error is mostly that of NH₃ and two alkanes, which it binds too weakly or not at all. In rev-vdW-DF2, 7 differences between them of over 0.2 eV (0.61 on average) were 25% off, and 100% had the right sign. So rev-vdW-DF2 missed our pass mark (0.2 eV and 25%, with differences under 50% off and 85% right in sign). Trends between faces are barely tested. No measured case had a halogen, a precursor or a large ligand, or was on Mo or a compound.", "A random 75 early fragments were searched again, about three times as hard and from another seed. In rev-vdW-DF2 that found a state over 0.1 eV lower (3% of a mean formation energy) in 6 of them, by at most 0.8 eV. The larger ones among them had had about 50 to 65 starts on PET-MAD, where later ones have 112."], "first_starts_that_became_something_else_on_PET-MAD": {"cyclo[C(O)CHCCHCH]* + H*": 19, "cyclo[CCCHCH(O)CH]* + H*": 3, "CHCCHCHCHO*": 2, "CHCCHCHCO* + H*": 2, "others": 6}, "formation_energy_eV": {"reaction": "H2O(g) + 5 CH4(g) → cyclo[CCHCH(O)CHCH]* + 9 H2(g)", "rev-vdW-DF2": 4.99, "r²SCAN+rVV10": 5.55, "optB88-vdW": 5.07, "RPBE": 7.04, "range": "2.05 eV, 36% of their mean size (0.56 eV without RPBE)", "signs": "agree"}, "in_rev-vdW-DF2": {"bonded": "O to 1 Ir; C to 1 Ir (×3); C to 2 Ir", "bonds_to_the_slab_Å": {"O1–Ir(s)": [1.96], "C4–Ir(s)": [2.12], "C6–Ir(s)": [2.1, 2.17], "C7–Ir(s)": [2.12], "C9–Ir(s)": [2.19]}, "own_bonds_Å": {"O1–C2": 1.42, "C2–C4": 1.54, "C4–C6": 1.45, "C6–C7": 1.5, "C2–C9": 1.56, "C7–C9": 1.52}, "bader_charge_e": -0.74, "bader_charges_e": {"O1": -0.9, "C2": 0.51, "C4": -0.12, "C6": -0.23, "C7": -0.1, "C9": -0.11}, "work_function_eV": {"clean": 5.53, "with_it": 5.14}, "d_band_centre_of_the_bonded_atoms_when_clean_eV": -2.05, "largest_move_of_a_slab_atom_Å": 0.21, "wavenumbers_cm-1": "139 200 220 371 402 452 471 493 572 602 719 723 816 842 856 896 930 945 979 983 1109 1123 1186 1223 1254 1262 2870 2985 3003 3067", "poses_and_their_eV_above_it_on_the_structures_mesh": [["O to 1 Ir; C to 1 Ir (×3); C to 2 Ir", 0.0], ["O to 2 Ir; C to 1 Ir (×3); C to 2 Ir", 0.16], ["O to 1 Ir; C to 1 Ir (×3); C to 2 Ir", 0.18], ["O to 1 Ir; C to 1 Ir (×4)", 0.37], ["O to 1 Ir; C to 1 Ir; C to 2 Ir", 0.43]], "structure_Å": "O1 0.00 0.00 1.97; C2 0.61 -1.24 2.31; H3 0.37 -1.40 3.38; C4 2.13 -1.21 2.06; H5 2.76 -0.49 2.59; C6 2.58 -2.46 1.49; C7 1.37 -3.35 1.34; H8 1.38 -4.33 1.84; C9 0.14 -2.47 1.48; H10 -0.75 -2.98 1.87; Ir(s) -0.02 0.62 0.11; Ir(s) 2.20 -0.97 -0.04; Ir(s) 4.14 -2.88 0.15; Ir(s) 1.73 -3.69 -0.72; Ir(s) -0.33 -1.96 -0.59"}, "run_times": ["a search for a fragment's poses with the learned potential PET-MAD (82 atoms): 557 s on 16 vCPUs (Intel Xeon).", "relaxations with a learned potential, and not DFT (82 atoms): 21 s on one shared H100.", "rev-vdW-DF2 relaxation of a slab, 6 runs (72 to 82 atoms): 37 to 462 s each on 16 vCPUs (AMD EPYC, Intel Xeon).", "rev-vdW-DF2 single point on a slab, with a search for lower electronic states, 3 runs (72 to 82 atoms): 23 to 392 s each on 16 vCPUs (AMD EPYC).", "r²SCAN+rVV10 single point on a slab, with a search for lower electronic states, 2 runs (72 to 82 atoms): 120 to 190 s each on 16 vCPUs (AMD EPYC).", "optB88-vdW single point on a slab, with a search for lower electronic states, 2 runs (72 to 82 atoms): 48 to 53 s each on 16 vCPUs (AMD EPYC).", "RPBE single point on a slab, with a search for lower electronic states, 2 runs (72 to 82 atoms): 37 to 81 s each on 16 vCPUs (AMD EPYC, Intel Xeon).", "rev-vdW-DF2 force constants of an adsorbate by finite differences in the DFT code, 2 runs (82 atoms): 615 to 662 s each on 16 vCPUs (AMD EPYC)."]}